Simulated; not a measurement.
{"formula": "MgHgS2", "space_group": "P3m1", "property": "point defect", "of": {"defect": "S on Hg's site"}, "method": {"name": "r²SCAN supercell at one k-point, searched from several starting structures in PBEsol, corrected for its size, and set against HSE06's band edges", "program": "VASP 6.6.1, with our DFT code for the band edges and the permittivity, and pydefect 0.10.1 for the correction"}, "notes": ["Charges from +4 to −2 were calculated, in a supercell of 48 atoms whose images lie 10.6 Å apart. There, at one mean-value k-point, away from Γ, VASP relaxed 28 defect structures with PBEsol, and then, with r²SCAN, the best at each charge that the defect held. A relaxation stops, often at its first step in the second functional, once it is predicted to gain under 4 meV more in the first or 8 meV in the second, and that gain is counted. One that runs out of steps may have up to 50 meV left. The size correction (after Kumagai and Oba) uses a static permittivity of 10.0 to 12.1 by axis.", "Only the nearest neighbours are listed, so longer bonds may be left out."], "caution": "Some of these results are doubtful; see the notes after them.", "structure": {"cell": {"a": 4.108, "c": 6.66}, "sites": [["Mg", "1a", 0, 0, 0], ["Hg", "1b", "1/3", "2/3", 0.4892], ["S", "1a", 0, 0, 0.6309], ["S", "1b", "1/3", "2/3", 0.105]], "relaxed_in": "r²SCAN", "starting_structure": "a calculated one from the Open Quantum Materials Database"}, "values": {"host_band_gap_eV": 1.73, "stable_charges": [2, 1, 0, -2], "further_charges_may_be_stable": true, "transition_levels": [{"charges": "+2/+1", "above_valence_band_eV": 0.6, "below_conduction_band_eV": 1.13}, {"charges": "+1/0", "above_valence_band_eV": 0.92, "below_conduction_band_eV": 0.81}, {"charges": "0/-2", "above_valence_band_eV": 1.44, "below_conduction_band_eV": 0.29}], "formation_energy_with_fermi_level_at_valence_band_top_eV": {"+3": 0.69, "+2": 0.33, "+1": 0.93, "0": 1.85, "-1": 3.37, "-2": 4.72}, "formation_energy_with_fermi_level_in_mid_gap_eV": 1.79, "growth_for_these_energies": {"favours_the_defect": "most", "chemical_potentials_from_elements_at_0_K_eV": {"S": 0.0, "Hg": -0.48}, "in_equilibrium_with": ["the phases into which the crystal would decompose, in its place", "elemental S", "solid HgS from the Materials Project"]}, "opposite_growth": {"chemical_potentials_from_elements_at_0_K_eV": {"S": -0.48, "Hg": 0.0}, "in_equilibrium_with": ["the phases into which the crystal would decompose, in its place", "elemental Hg", "solid HgS from the Materials Project"], "adds_to_formation_energy_eV": 0.96}, "unpaired_electrons": {"+2": 0, "+1": 1, "0": 0, "-2": 0}, "capture_of_a_carrier": {"charge_before": 0, "captures": "hole", "zero_phonon_line_eV": 0.92, "relaxation_energy_eV": 0.53, "mean_phonon_energy_meV": 19, "huang_rhys_factor": null, "classical_barrier_to_nonradiative_capture_eV": 0.07, "emission_peak_if_radiative_eV": null, "emission_width_at_300_K_eV": null}}, "ground_state": {"method": "r²SCAN", "program": "our DFT code", "energy_above_hull_meV_per_atom": 40, "magnetic_order": "none"}, "notes_on_the_results": {"notes": ["Aligned by the mean electrostatic potential, HSE06's valence-band top lies 0.37 eV below r²SCAN's, and its conduction-band bottom 0.20 eV above r²SCAN's, whose gap is 1.16 eV with the supercell's settings. These values leave out spin–orbit coupling, which narrows the ground state's gap by 0.03 eV. Unless it is said below, a deep level stays put while those edges move, so its depth changes by that edge's shift.", "The level (0/−2) takes more than one electron at once, but there the charge −1 lies 0.08 eV higher, so near that a negative U isn't shown.", "At a charge of +2, it has 3 S at 2.05 to 2.10 Å, where Hg had 4 S at 2.55 Å (of which 1 S is now 3.12 Å away), and lies 0.4 Å off the site. At a charge of +1, with one unpaired electron and 64% of the atoms' spin on two S, it has 2 S at 2.05 Å, where Hg had 4 S at 2.55 Å (of which 2 S are now 2.88 to 3.09 Å away), and lies 0.6 Å off the site. At a charge of 0, it has 2 S at 2.14 Å, where Hg had 4 S at 2.55 Å (of which 2 S are now 2.90 to 3.28 Å away), and lies 0.9 Å off the site. At a charge of −2, it has 1 S at 2.13 Å and 1 Mg at 2.40 Å, where Hg had 4 S at 2.55 Å (of which 3 S are now 2.89 to 3.50 Å away), and lies 1.6 Å off the site, and one S atom has moved 0.7 Å away from the defect's site.", "These energies put the crystal 40 meV per atom above its competing phases of other formulas, so it is taken as level with them, which narrows the chemical potentials' range or fixes them.", "At a charge of 0 the defect can capture a hole from the valence-band top, which frees 0.92 eV. The atoms then move, by 14.2 amu^½ Å in mass-weighted distance, and give 0.53 eV to phonons, so the emission peaks at 0.39 eV. Of that relaxation, 0.13 eV is the correction for the cell's size, mostly for the ions' polarisation beyond it. The motion and its forces are only those within the cell. By the forces that set off that motion, the phonons' mean energy is 19 meV, and so the Huang–Rhys factor is 28. That makes the band 0.24 eV wide at half its height in the cold, and 0.40 eV at 300 K. The two states' parabolas cross 0.07 eV up, which is the classical barrier to capture without light. Any error in HSE06's gap passes into these energies. Stiff modes rule the phonons' mean energy, and far softer ones the atoms' motion, so that Huang–Rhys factor can't be trusted. By these energies so much of what the capture frees goes to phonons that it would hardly give light, so its peak and width are only for information. In our tests in GaN, this method's emission peaks were 0.15 to 0.9 eV too low.", "That near the conduction-band bottom, and at so high a charge, (0/−2) may not lie in the gap at all, given the error of the correction for the cell's size.", "With the Fermi level at the valence-band top, the formation energy is 1.64 eV at a charge of +4. By these runs that charge is never stable, and in a larger cell the defect may not keep it.", "The remaining notes are on the crystal's structure and ground state.", "Another structure of this formula, one from Alexandria in space group Pna2_1, lies 5 meV per atom below the crystal.", "Without spin–orbit coupling, a narrow gap in r²SCAN of a compound of Sb, Te, Hg or Tl can be too wide as well as too narrow."], "on_the_method": {"known_error": "This sort of defect wasn't checked systematically, but donors' levels deeper than 0.1 eV were 0.4 eV from measured ones on average, and anion vacancies' 0.6 eV; formation energies were 0.5 eV off for Schottky and Frenkel pairs, nearly all in halides, and a like calculation of neutral oxygen vacancies was 0.8 eV off."}}, "run_times": {"this_property": ["Our DFT code, r²SCAN single point (4 atoms, 144 k-points): 5 s on 4 vCPUs (Intel Xeon).", "Our DFT code, HSE06 single point (4 atoms, 196 k-points): 22 s on 16 vCPUs (Intel Xeon).", "Our DFT code, r²SCAN single point with band energies (4 atoms, 240 k-points, bands at 4 k-points): 5 s on 4 vCPUs (Intel Xeon).", "Our DFT code, r²SCAN DFPT Γ-point phonons, permittivity and Born charges with their ground state (4 atoms, 288 k-points, 1,125-point k-mesh for the density and further k-points of its own for the field's response): 25 s on 16 vCPUs (AMD EPYC).", "pydefect, finite-size charge corrections, 30 runs: 2 to 3 s each on 4 vCPUs, summing to 63 s.", "Its runs, timed or not, include those on the perfect crystal, and any on an element, but not those behind its hull of competing phases."]}}